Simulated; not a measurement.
{"material": "PtAl₂ on 6H-SiC(000-1)", "family": "contacts to silicon carbide", "design": {"semiconductor": "6H-SiC", "face": "(000-1)", "contact": "PtAl2"}, "name": "PtAl₂ on 6H-SiC(000-1)", "semiconductor": "6H-SiC", "semiconductor_face": "(000-1)", "contact": "PtAl2", "contact_structure": "relaxed from COD 9009032", "contact_space_group": "Fm-3m", "spin": "none, so any magnetic order is left out", "terminating_element": null, "segregated_element": null, "method": "Periodic cells of alternating semiconductor and contact, each with two interfaces and its own orientation of the contact, which takes the strain. The learned potential PET-MAD chose each cell's endings and arrangement. Our DFT code then relaxed all but the semiconductor's middle in r²SCAN (PAW, 480 eV). A barrier joins r²SCAN's Fermi level to the bulk's HSE06 band edges through the electrostatic potential in that middle, with spin–orbit coupling in the valence edge. It is the named face's, and the interface energy is the mean of that face's and the opposite one's. The interface energy is against the bulk semiconductor and the strained contact, whose strain energy is the learned potential's, at the chemical potentials given, which are in the middle of any range that is left free, and against the pure element for any added atoms. That with no reservoir has each cell at the potentials that favour it least, of those that the two crystals allow. A relaxation has settled once its forces are under 0.12 eV/Å and the next step promises under 0.03 eV, or once they are under 0.35 eV/Å and two steps have gained under 0.03 eV.", "check_against_measurements": {"summary": "This method failed its comparison with measurements on such contacts. Against 8 published barriers of cleanly laid or reacted contacts on bare 6H-SiC, it was 0.39 eV off (root mean square), and 0.18 eV too high on average. Seven more, on oxygen-covered 3C-SiC, were 0.71 eV too low. Over all 15, the difference between two contacts was 0.51 eV off, which is worse than the 0.41 eV of predicting none, and had the right sign in only 12 of 23 pairs that differ by 0.2 eV or more. Most compounds, and interface energies, are unchecked. The calculated gaps are 0.11 to 0.14 eV under the measured ones in Hara's thesis (Kyoto University). So these values are this method's, and aren't known to be a real contact's.", "properties": {}}, "notes": ["with one cell, the barrier is that of the arrangement found, and another search could give a different one", "on this polar face the barrier is rough, as the potential's slope in the semiconductor's middle is followed in a straight line to the face", "every interface is clean and at 0 K; the search lets the outer 3 to 4 Å of each crystal mix, which for a reactive metal can take up most or all of the contact, as that may be only 11 Å thick", "the search is short and can miss the lowest arrangement, and the barriers have no image lowering or band bending", "the k-mesh is shifted to leave out the zone's centre, so states at a band's very edge aren't sampled; a negative barrier means that the Fermi level lies in the band, and its size is rough", "VASP supplied the band edges' small steps from the k-mesh to the true extrema, and the spin–orbit shift", "the search could add or remove outer atoms, so the element that meets the contact needn't be the one that usually ends this face"], "electron_barrier_eV": 1.07, "hole_barrier_eV": 1.84, "hse06_band_gap_eV": 2.91, "interface_energy_J_per_m2": 1.99, "interface_energy_with_no_reservoir_J_per_m2": 3.1, "values_are": "means over the cells", "cells_without_a_result": 0, "barrier_standard_error_eV": 0.27, "barrier_standard_error_is": "from the 0.27 eV by which such a contact's cells usually scatter", "chemical_potentials_against_the_elements_eV": {"Si": -0.36, "C": -0.36, "Pt": -1.45, "Al": -0.73}, "cells": [{"contact_face": "(111)", "contact_strains_percent": [-2.5, -2.5], "area_angstrom2": 57.4, "formula": "C56Al33Pt20Si64", "electron_barrier_eV": 1.07, "hole_barrier_eV": 1.84, "interface_energy_J_per_m2": 1.99, "rough_electron_barrier_at_the_opposite_face_eV": 1.35, "k_mesh": [4, 4, 1], "largest_force_eV_per_angstrom": 0.067, "relaxation_settled": true, "thickest_mixed_layer_angstrom": 0.2, "contact_atoms": 53, "contact_atoms_over_3.6_angstrom_from_the_semiconductors": 37, "structure_from_the_learned_potential": {"lattice_angstrom": [[6.153, 5.329, 0.0], [-7.692, 2.664, 0.0], [-2.104, -0.566, 38.199]], "species": ["Al", "Al", "Al", "Al", "Al", "Al", "Al", "Al", "Pt", "Pt", "Pt", "Si", "Pt", "Al", "Si", "Si", "Si", "Si", "Si", "Si", "Si", "C", "C", "C", "C", "C", "C", "C", "Si", "Si", "Si", "Si", "Si", "Si", "Si", "C", "C", "C", "C", "C", "C", "C", "Si", "Si", "Si", "Si", "Si", "Si", "Si", "C", "C", "C", "C", "C", "C", "C", "Si", "Si", "Si", "Si", "Si", "Si", "Si", "C", "C", "C", "C", "C", "C", "C", "Si", "Si", "Si", "Si", "Si", "Si", "Si", "C", "C", "C", "C", "C", "C", "C", "Si", "Si", "Si", "Si", "Si", "Si", "Si", "C", "C", "C", "C", "C", "C", "C", "Si", "Si", "Si", "Si", "Si", "Si", "Si", "C", "C", "C", "C", "C", "C", "C", "Si", "Si", "Si", "Si", "Si", "Si", "Si", "C", "C", "C", "C", "C", "C", "C", "Si", "Si", "Si", "Si", "Si", "Si", "Si", "Pt", "Pt", "Pt", "Pt", "Al", "Al", "Al", "Al", "Al", "Al", "Al", "Al", "Pt", "Pt", "Pt", "Pt", "Al", "Al", "Al", "Al", "Al", "Al", "Al", "Al", "Pt", "Pt", "Pt", "Pt", "Al", "Al", "Al", "Al", "Al", "Al", "Al", "Al", "Pt", "Pt", "Pt", "Pt"], "cartesian_positions_angstrom": [[2.088, 5.02, -15.45], [-0.957, 2.35, -15.425], [-4.814, 3.658, -15.424], [-1.732, 6.33, -15.357], [1.329, 2.73, -13.827], [4.567, 5.444, -13.722], [0.453, 6.824, -13.716], [-2.318, 4.147, -13.675], [2.012, 4.973, -12.935], [-4.719, 3.702, -12.88], [-0.856, 2.284, -12.837], [-3.259, 1.844, -12.54], [-1.692, 6.329, -12.468], [3.57, 3.296, -12.336], [-0.061, 1.829, -10.527], [1.576, 4.504, -10.523], [-4.629, 4.319, -10.43], [-0.098, 7.067, -10.432], [-1.535, 4.53, -10.406], [4.738, 4.416, -10.314], [-3.08, 1.78, -10.296], [3.099, 3.522, -9.858], [0.023, 3.604, -9.847], [-6.224, 3.545, -9.839], [1.495, 6.239, -9.767], [-1.528, 0.873, -9.757], [-3.049, 3.574, -9.744], [-1.519, 6.206, -9.563], [0.009, 3.567, -7.921], [-6.173, 3.55, -7.914], [3.083, 3.545, -7.912], [1.518, 6.219, -7.879], [-1.526, 0.886, -7.866], [-3.067, 3.567, -7.861], [-1.528, 6.211, -7.745], [1.539, 2.665, -7.299], [3.072, 5.325, -7.279], [-4.624, 2.674, -7.273], [-1.525, 2.671, -7.266], [-3.092, 5.331, -7.22], [0.005, 0.012, -7.218], [0.014, 5.313, -7.213], [-4.617, 2.667, -5.363], [-3.087, 5.33, -5.335], [-1.533, 2.668, -5.36], [0.01, 5.32, -5.333], [0.005, 0.01, -5.334], [1.539, 2.665, -5.374], [3.076, 5.328, -5.364], [-6.147, 3.559, -4.722], [3.068, 3.556, -4.723], [-3.076, 3.55, -4.724], [-1.537, 6.217, -4.718], [-1.542, 0.89, -4.724], [0.005, 3.545, -4.72], [1.543, 6.22, -4.723], [-6.153, 3.553, -2.831], [3.077, 3.553, -2.831], [-3.077, 3.553, -2.831], [-1.538, 6.217, -2.831], [-1.538, 0.888, -2.831], [0.0, 3.553, -2.831], [1.538, 6.217, -2.831], [0.0, 1.776, -2.204], [1.538, 4.441, -2.204], [-4.615, 4.441, -2.204], [4.615, 4.441, -2.204], [-3.077, 1.776, -2.204], [-1.538, 4.441, -2.204], [0.0, 7.105, -2.204], [0.0, 1.776, -0.317], [1.538, 4.441, -0.317], [-4.615, 4.441, -0.317], [4.615, 4.441, -0.317], [-3.077, 1.776, -0.317], [-1.538, 4.441, -0.317], [0.0, 7.105, -0.317], [-4.615, 2.664, 0.307], [-3.077, 5.329, 0.307], [-1.538, 2.664, 0.307], [0.0, 5.329, 0.307], [0.0, 0.0, 0.307], [1.538, 2.664, 0.307], [3.077, 5.329, 0.307], [-4.615, 2.664, 2.2], [-3.077, 5.329, 2.2], [-1.538, 2.664, 2.2], [0.0, 5.329, 2.2], [0.0, 0.0, 2.2], [1.538, 2.664, 2.2], [3.077, 5.329, 2.2], [0.0, 1.776, 2.831], [1.538, 4.441, 2.831], [-4.615, 4.441, 2.831], [4.615, 4.441, 2.831], [-3.077, 1.776, 2.831], [-1.538, 4.441, 2.831], [0.0, 7.105, 2.831], [0.004, 1.784, 4.716], [1.544, 4.431, 4.716], [-4.626, 4.438, 4.717], [4.615, 4.425, 4.724], [-3.077, 1.774, 4.696], [-1.526, 4.446, 4.724], [-0.013, 7.11, 4.724], [-6.167, 3.559, 5.38], [3.076, 3.534, 5.38], [-3.076, 3.558, 5.301], [-1.539, 6.215, 5.399], [-1.533, 0.881, 5.302], [0.014, 3.558, 5.379], [1.531, 6.212, 5.302], [-3.081, 3.558, 7.161], [1.532, 6.207, 7.162], [-1.531, 0.884, 7.161], [0.011, 3.563, 7.291], [-6.171, 3.553, 7.293], [3.083, 3.533, 7.293], [-1.539, 6.214, 7.321], [-1.548, 2.651, 7.758], [-4.601, 2.658, 7.759], [3.071, 5.338, 7.761], [0.03, 5.338, 7.931], [-3.081, 5.291, 7.932], [-0.028, 0.018, 7.932], [1.538, 2.662, 7.983], [-1.91, 2.693, 9.581], [3.293, 5.632, 9.585], [-4.464, 2.323, 9.584], [0.318, 5.73, 9.799], [5.642, 5.41, 9.802], [-2.888, 4.842, 9.802], [1.542, 2.668, 9.899], [-1.542, 6.217, 11.233], [-0.414, 2.099, 11.241], [-4.683, 3.915, 11.244], [2.018, 4.653, 11.245], [-3.085, 1.787, 12.152], [-3.789, 6.005, 12.298], [-6.763, 2.94, 12.303], [-0.234, 4.386, 12.308], [-0.727, 2.14, 13.834], [-4.567, 3.634, 13.833], [2.212, 4.896, 13.833], [-1.542, 6.22, 13.897], [-3.079, 1.78, 14.747], [-6.867, 3.084, 14.861], [-0.05, 4.409, 14.864], [-3.857, 5.836, 14.856], [1.533, 2.666, 15.77], [-2.357, 3.995, 15.747], [4.632, 5.376, 15.744], [0.795, 6.625, 15.759], [-3.081, 1.778, 17.368], [-6.902, 3.102, 17.422], [-0.01, 4.434, 17.424], [-3.851, 5.791, 17.412], [0.784, 6.652, 18.357], [4.615, 5.34, 18.33], [-2.33, 3.997, 18.333], [1.549, 2.665, 18.36], [-0.772, 2.231, 19.249], [-4.621, 3.542, 19.311], [2.313, 4.887, 19.305], [-1.537, 6.218, 19.275], [0.774, 6.658, 20.958], [4.615, 5.331, 20.904], [-2.307, 3.998, 20.913], [1.555, 2.666, 20.937], [-1.568, 6.221, 21.856], [2.334, 4.875, 21.906], [-4.599, 3.564, 21.915], [-0.761, 2.213, 21.807]]}, "structure_relaxed_in_r2scan": {"lattice_angstrom": [[6.153, 5.329, 0.0], [-7.692, 2.664, 0.0], [-2.086, -0.541, 38.14]], "species": ["Al", "Al", "Al", "Al", "Al", "Al", "Al", "Al", "Pt", "Pt", "Pt", "Si", "Pt", "Al", "Si", "Si", "Si", "Si", "Si", "Si", "Si", "C", "C", "C", "C", "C", "C", "C", "Si", "Si", "Si", "Si", "Si", "Si", "Si", "C", "C", "C", "C", "C", "C", "C", "Si", "Si", "Si", "Si", "Si", "Si", "Si", "C", "C", "C", "C", "C", "C", "C", "Si", "Si", "Si", "Si", "Si", "Si", "Si", "C", "C", "C", "C", "C", "C", "C", "Si", "Si", "Si", "Si", "Si", "Si", "Si", "C", "C", "C", "C", "C", "C", "C", "Si", "Si", "Si", "Si", "Si", "Si", "Si", "C", "C", "C", "C", "C", "C", "C", "Si", "Si", "Si", "Si", "Si", "Si", "Si", "C", "C", "C", "C", "C", "C", "C", "Si", "Si", "Si", "Si", "Si", "Si", "Si", "C", "C", "C", "C", "C", "C", "C", "Si", "Si", "Si", "Si", "Si", "Si", "Si", "Pt", "Pt", "Pt", "Pt", "Al", "Al", "Al", "Al", "Al", "Al", "Al", "Al", "Pt", "Pt", "Pt", "Pt", "Al", "Al", "Al", "Al", "Al", "Al", "Al", "Al", "Pt", "Pt", "Pt", "Pt", "Al", "Al", "Al", "Al", "Al", "Al", "Al", "Al", "Pt", "Pt", "Pt", "Pt"], "cartesian_positions_angstrom": [[2.132, 5.001, -15.434], [-0.922, 2.349, -15.393], [-4.786, 3.647, -15.377], [-1.687, 6.327, -15.262], [1.372, 2.737, -13.77], [4.634, 5.45, -13.685], [0.535, 6.824, -13.713], [-2.305, 4.125, -13.682], [2.107, 4.967, -12.913], [-4.686, 3.695, -12.843], [-0.83, 2.305, -12.811], [-3.221, 1.845, -12.558], [-1.623, 6.29, -12.544], [3.654, 3.27, -12.328], [-0.057, 1.827, -10.51], [1.583, 4.494, -10.497], [-4.621, 4.33, -10.404], [-0.096, 7.06, -10.439], [-1.529, 4.528, -10.408], [4.722, 4.419, -10.302], [-3.079, 1.783, -10.297], [3.094, 3.519, -9.824], [0.029, 3.602, -9.84], [-6.22, 3.54, -9.835], [1.499, 6.236, -9.764], [-1.529, 0.873, -9.75], [-3.041, 3.573, -9.734], [-1.523, 6.207, -9.572], [0.008, 3.57, -7.913], [-6.178, 3.545, -7.907], [3.081, 3.541, -7.894], [1.514, 6.217, -7.878], [-1.529, 0.88, -7.864], [-3.064, 3.568, -7.859], [-1.532, 6.214, -7.756], [1.535, 2.66, -7.284], [3.069, 5.324, -7.267], [-4.621, 2.671, -7.267], [-1.524, 2.666, -7.26], [-3.089, 5.33, -7.211], [0.001, 0.01, -7.208], [0.009, 5.318, -7.206], [-4.619, 2.668, -5.362], [-3.087, 5.328, -5.334], [-1.533, 2.665, -5.359], [0.008, 5.32, -5.332], [0.001, 0.009, -5.332], [1.536, 2.664, -5.369], [3.073, 5.327, -5.361], [-6.15, 3.558, -4.718], [3.069, 3.554, -4.719], [-3.076, 3.548, -4.72], [-1.538, 6.217, -4.712], [-1.544, 0.889, -4.719], [0.002, 3.546, -4.716], [1.541, 6.221, -4.719], [-6.153, 3.553, -2.831], [3.077, 3.553, -2.831], [-3.077, 3.553, -2.831], [-1.538, 6.217, -2.831], [-1.538, 0.888, -2.831], [0.0, 3.553, -2.831], [1.538, 6.217, -2.831], [0.0, 1.776, -2.204], [1.538, 4.441, -2.204], [-4.615, 4.441, -2.204], [4.615, 4.441, -2.204], [-3.077, 1.776, -2.204], [-1.538, 4.441, -2.204], [0.0, 7.105, -2.204], [0.0, 1.776, -0.317], [1.538, 4.441, -0.317], [-4.615, 4.441, -0.317], [4.615, 4.441, -0.317], [-3.077, 1.776, -0.317], [-1.538, 4.441, -0.317], [0.0, 7.105, -0.317], [-4.615, 2.664, 0.307], [-3.077, 5.329, 0.307], [-1.538, 2.664, 0.307], [0.0, 5.329, 0.307], [0.0, 0.0, 0.307], [1.538, 2.664, 0.307], [3.077, 5.329, 0.307], [-4.615, 2.664, 2.2], [-3.077, 5.329, 2.2], [-1.538, 2.664, 2.2], [0.0, 5.329, 2.2], [0.0, 0.0, 2.2], [1.538, 2.664, 2.2], [3.077, 5.329, 2.2], [0.0, 1.776, 2.831], [1.538, 4.441, 2.831], [-4.615, 4.441, 2.831], [4.615, 4.441, 2.831], [-3.077, 1.776, 2.831], [-1.538, 4.441, 2.831], [0.0, 7.105, 2.831], [0.003, 1.785, 4.719], [1.543, 4.432, 4.718], [-4.625, 4.439, 4.718], [4.615, 4.428, 4.725], [-3.077, 1.776, 4.697], [-1.528, 4.449, 4.725], [-0.013, 7.111, 4.725], [-6.168, 3.558, 5.379], [3.078, 3.537, 5.375], [-3.074, 3.559, 5.301], [-1.539, 6.217, 5.398], [-1.534, 0.883, 5.303], [0.011, 3.561, 5.378], [1.53, 6.214, 5.301], [-3.076, 3.559, 7.157], [1.529, 6.213, 7.157], [-1.535, 0.883, 7.16], [0.008, 3.566, 7.291], [-6.176, 3.554, 7.293], [3.082, 3.534, 7.287], [-1.544, 6.215, 7.325], [-1.55, 2.647, 7.761], [-4.597, 2.663, 7.754], [3.064, 5.344, 7.757], [0.031, 5.35, 7.937], [-3.081, 5.286, 7.935], [-0.041, 0.018, 7.937], [1.536, 2.665, 7.967], [-1.881, 2.675, 9.594], [3.264, 5.61, 9.589], [-4.435, 2.357, 9.579], [0.325, 5.749, 9.813], [5.618, 5.41, 9.818], [-2.907, 4.819, 9.811], [1.546, 2.669, 9.869], [-1.559, 6.206, 11.256], [-0.354, 2.114, 11.253], [-4.746, 3.933, 11.249], [1.992, 4.6, 11.251], [-3.124, 1.775, 12.206], [-3.784, 5.986, 12.332], [-6.803, 2.916, 12.354], [-0.251, 4.396, 12.339], [-0.735, 2.129, 13.849], [-4.573, 3.613, 13.838], [2.219, 4.891, 13.852], [-1.552, 6.202, 13.914], [-3.088, 1.772, 14.765], [-6.874, 3.073, 14.88], [-0.057, 4.38, 14.873], [-3.892, 5.82, 14.844], [1.519, 2.647, 15.796], [-2.378, 4.003, 15.727], [4.609, 5.35, 15.733], [0.779, 6.607, 15.76], [-3.052, 1.771, 17.37], [-6.876, 3.115, 17.43], [0.018, 4.435, 17.433], [-3.832, 5.802, 17.401], [0.803, 6.658, 18.334], [4.636, 5.341, 18.322], [-2.311, 4.006, 18.29], [1.562, 2.669, 18.385], [-0.777, 2.238, 19.249], [-4.602, 3.537, 19.291], [2.323, 4.902, 19.293], [-1.514, 6.213, 19.255], [0.845, 6.673, 20.941], [4.681, 5.347, 20.895], [-2.255, 4.004, 20.875], [1.626, 2.69, 20.944], [-1.508, 6.224, 21.812], [2.41, 4.896, 21.886], [-4.541, 3.592, 21.883], [-0.708, 2.236, 21.79]]}}], "notes_on_the_results": {"notes": ["the search could add or remove atoms at the chemical potentials given, as if from a reservoir, and the interface energy includes what that gained; had the two crystals been their only source, with pure elements left over, the same cells would give 3.10 J/m², or less if those elements reacted in turn"]}, "run_times": ["structure search with the learned potential PET-MAD (173 atoms): 914 s on 16 vCPUs (AMD EPYC).", "r²SCAN relaxation in our DFT code (173 atoms): 187 s on 16 vCPUs (Intel Xeon).", "r²SCAN single point in our DFT code (173 atoms): 612 s on 16 vCPUs (Intel Xeon)."]}